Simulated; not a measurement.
{"formula": "TiRhGa2", "space_group": "Cmcm", "property": "electric field gradients and quadrupole couplings", "method": {"name": "r²SCAN", "program": "dft", "known_error": "In our tests on 74 crystals, 83 quadrupole couplings of various elements lay typically 10% from the measured ones, and within 25% four times in five, though small ones can be far off."}, "notes": ["The gradients are for atoms at rest. Vzz is the tensor's principal value of largest size. A coupling is the size of eQVzz/h, for the isotope's tabulated quadrupole moment Q (Stone, IAEA, INDC(NDS)-0833, 2021)."], "caution": "Some of these results are doubtful; see the notes after them.", "values": {"sites": {"Ti": {"Vzz_1e21_V_per_m2": -2.31, "asymmetry": 0.31, "isotope": "49Ti", "quadrupole_coupling_size_MHz": 13.8, "highest_NQR_line_MHz": 2.93}, "Rh": {"Vzz_1e21_V_per_m2": 4.57, "asymmetry": 0.23}, "Ga": {"Vzz_1e21_V_per_m2": 3.77, "asymmetry": 0.38, "Vzz_axis": "towards a neighbouring Ga", "isotope": "69Ga", "quadrupole_coupling_size_MHz": 15.6, "highest_NQR_line_MHz": 7.97}}}, "structure": {"cell": {"a": 4.121, "b": 9.514, "c": 6.249}, "sites": [["Ti", "4c", 0, 0.0795, 0.25], ["Rh", "4c", 0, 0.8027, 0.25], ["Ga", "8f", 0, 0.3709, 0.043]], "relaxed_in": "r²SCAN", "starting_structure": "a calculated one from the Alexandria database"}, "ground_state": {"method": "r²SCAN", "program": "dft", "energy_above_hull_meV_per_atom": 111, "magnetic_order": "none"}, "notes_on_the_results": {"notes": ["By Löwdin's projections, Ga's p orbital along the axis of Vzz holds 0.76 electrons, and the two across it 0.83 each on average. These counts move charge from anions to cations, so they compare only between sites with like neighbours, and to about 0.03 electron. In our tests an imbalance of under 0.2 electron followed the gradient poorly.", "At Ti and Rh, a coarser mesh of k-points may change the gradient by up to a quarter, or by 0.04 × 10²¹ V/m² where it is small."]}, "run_times": {"this_property": ["r²SCAN single point with electric field gradients, 2 runs (8 atoms): 16 s (1,536 k-points) and 39 s (3,240 k-points) on 16 vCPUs (Intel Xeon).", "r²SCAN single point (8 atoms, 800 k-points): 52 s on 4 vCPUs (Intel Xeon).", "Together these used 18 vCPU-minutes."]}}